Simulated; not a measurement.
{"formula": "Ta4AlC3", "space_group": "P6_3/mmc", "property": "the elastic constants, and the bulk, shear and Young's moduli", "method": {"name": "small strains, starting from the crystal as relaxed in vdW-DF2", "program": "VASP 6.6.1", "run_in": "vdW-DF2", "as_run": ["VASP strained the relaxed crystal, in vdW-DF2."], "in_general": "The cell is strained slightly along each independent direction, its atoms are relaxed, and the elastic constants are read from the stresses, in the ground state's own method and magnetic order. The moduli are Hill's means for a dense polycrystal at 0 K. They say how a perfect crystal gives at first, and nothing of when it yields or breaks. Our DFT code, VASP or ABINIT gives the forces and stresses, and our own scripts fit the constants to them. Outside our DFT code they also relax the atoms, and they correct VASP's stress for its cutoff.", "caveats": ["Two forms have this group. This is β, with some Ta in trigonal prisms of C, and α is calculated apart."]}, "notes": ["VASP strained the relaxed crystal, in vdW-DF2."], "values": {"bulk_modulus_in_GPa": 213, "shear_modulus_in_GPa": 123, "Young's_modulus_in_GPa": 310}, "structure": {"cell": {"a": 3.152, "c": 25.079}, "sites": [["Ta", "4f", "1/3", "2/3", 0.0551], ["Ta", "4f", "1/3", "2/3", 0.6604], ["Al", "2c", "1/3", "2/3", 0.25], ["C", "2a", 0, 0, 0], ["C", "4e", 0, 0, 0.1112]], "relaxed_in": "vdW-DF2", "starting_structure": "a calculated one from the Materials Project"}, "notes_on_the_results": {"notes": ["Elastic constants in GPa (atoms relaxed under strains of about 2%, x along a and y in the plane of a and b): C₁₁ = 400, C₁₂ = 121, C₁₃ = 126, C₃₃ = 369, C₄₄ = 108.", "A polycrystal, by Hill's mean: bulk modulus 213 GPa, shear modulus 123 GPa, Young's modulus 310 GPa, Poisson's ratio 0.26."]}, "run_times": {"this_calculation": ["The learned potential PET-OMat, finite-difference Hessian to precondition DFT's relaxation, 4 runs (16 atoms): 8 to 9 s each on 4 vCPUs (AMD EPYC), summing to 35 s.", "VASP, vdW-DF2 relaxation in a fixed cell for the elastic constants, 4 runs (16 atoms, 972 k-points, 4 steps): 8.4 to 64 min each on 32 vCPUs, summing to 1.8 h.", "Together these used 58 vCPU-hours."]}}